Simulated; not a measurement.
{"formula": "MgO", "space_group": "Fm-3m", "property": "a dopant's or impurity's charge states, levels and formation energy", "of": {"defect": "Nb on Mg's site"}, "series": ["Guests on Mg's site in MgO (Fm-3m)", "Nb on Mg's site in different crystals"], "results": {"r²SCAN": {"method": {"name": "r²SCAN supercell at one k-point, searched from several starting structures in PBEsol, corrected for its size, and set against HSE06's band edges, with the energies of the states that are stable or nearly so from a larger supercell of 160 atoms", "program": "VASP 6.6.1 for the supercells and the alignment of the band edges, and our DFT code for the host's permittivities, gap in HSE06 and competing phases, with our own scripts for the search, the relaxations and the size correction", "known_error": "As it's run here, against 33 measured levels of 4d and 5d metals on a site (21 in Si or Ge), this method was 0.18 eV off on average, or 14% of the gap (35% at worst), and mostly too high, where guessing mid-gap is 26% off. Any that it didn't find in the gap (5) count as at its edge. That passed our mark. The tests of the method as it's run here weren't blind: the calculation, and our rules for which values count, were refined after results on those cases had been seen, though nothing was fitted to them. Formation energies were checked only for 8 interstitial 3d metals in Si, and were 0.43 eV (16%) from measured ones on average, and mostly too low.", "formation_energies": "They are VASP's, all lowered by 0.11 eV, which is our DFT code's difference from it on single points at a charge of +2, each with its own elements. That is because VASP's PAW files here are lighter."}, "values": {"host_band_gap_in_HSE06_eV": 6.54, "stable_charges": [3, 2, 1, 0], "further_charges_may_be_stable": true, "transition_levels": [{"charges": "+3/+2", "above_valence_band_eV": 2.77, "below_conduction_band_eV": 3.77}, {"charges": "+2/+1", "above_valence_band_eV": 3.68, "below_conduction_band_eV": 2.86}, {"charges": "+1/0", "above_valence_band_eV": 4.66, "below_conduction_band_eV": 1.88}], "formation_energy_with_fermi_level_at_valence_band_top_eV": {"+3": -8.21, "+2": -5.44, "+1": -1.76, "0": 2.9, "-1": 10.18}, "formation_energy_with_fermi_level_in_mid_gap_eV": 1.1, "growth_for_these_energies": {"favours_the_defect": "most", "chemical_potentials_from_elements_at_0_K_eV": {"Nb": 0.0, "Mg": -1.46}, "in_equilibrium_with": ["elemental Nb", "solid Mg₃Nb₆O₁₁ from the Materials Project"]}, "unpaired_electrons": {"+3": 0, "+2": 1, "+1": 2, "0": 3}}, "bader_charges": {"method": "Bader's partition of r²SCAN's density in our DFT code, on VASP's structures and spins, in units of e. They are usually much smaller than formal charges.", "by_the_cell's_charge": {"+3": {"guest": 2.85, "atom_that_it_replaces": 1.74, "nearest_neighbours": [{"element": "O", "count": 6, "mean_charge": -1.52, "in_the_perfect_crystal": -1.74}]}, "+2": {"guest": 2.42, "atom_that_it_replaces": 1.74, "nearest_neighbours": [{"element": "O", "count": 6, "mean_charge": -1.59, "in_the_perfect_crystal": -1.74}]}, "+1": {"guest": 1.92, "atom_that_it_replaces": 1.74, "nearest_neighbours": [{"element": "O", "count": 6, "mean_charge": -1.64, "in_the_perfect_crystal": -1.74}]}, "0": {"guest": 1.37, "atom_that_it_replaces": 1.74, "nearest_neighbours": [{"element": "O", "count": 6, "mean_charge": -1.68, "in_the_perfect_crystal": -1.74}]}}}, "second_code": {"method": "Our DFT code repeated the stable states in r²SCAN as single points on VASP's structures and spins, with its own PAW files and its own energies of the elements. It then searched each for a lower electronic state, with the spin free and the atoms held. The structures, the band edges, any change in a larger supercell and any hydrogen-like estimate are taken from the first calculation, so those aren't checked.", "levels_above_valence_band": {"(+3/+2)": {"VASP_eV": 2.77, "dft_eV": 2.8, "difference_as_percent_of_the_gap": 0.4}, "(+2/+1)": {"VASP_eV": 3.68, "dft_eV": 3.71, "difference_as_percent_of_the_gap": 0.5}, "(+1/0)": {"VASP_eV": 4.66, "dft_eV": 4.69, "difference_as_percent_of_the_gap": 0.4}}, "formation_energy_from_the_elements_in_mid_gap": {"VASP_eV": 2.67, "dft_eV": 2.56, "difference_as_percent": -4.0}, "search_by_charge": {"+3": "It found no state more than 0.05 eV lower.", "+2": "It found no state more than 0.05 eV lower.", "+1": "It found no state more than 0.05 eV lower.", "0": "It found no state more than 0.05 eV lower."}}, "g0w0": {"method": "Our DFT code ran G₀W₀ from r²SCAN, without spin–orbit coupling, on the host's own cell, with a k-mesh of 5×5×5, and on the defect's closed shells, with the supercell's 78 sites and one k-point. A closed shell's quasiparticle gives the level with the atoms held, and our own code corrects that for the cell's size, taking its charge as a point. VASP's energy of the relaxation that follows is added where an electron leaves, and subtracted where one arrives. A level that takes several electrons at once is the mean of its steps. These levels weren't converged in the cell's size or checked against measurements, and a d or f level can depend strongly on the functional from which G₀W₀ starts.", "host's_gap_eV": 8.15, "levels": {"(+3/+2)": {"r²SCAN's_level_as_percent_of_HSE06's_gap": 42, "G₀W₀'s_level_above_its_valence_band_eV": 3.27, "as_percent_of_its_gap": 40, "steps": [{"from_charge": 3, "to_charge": 2, "G₀W₀'s_level_with_the_atoms_held_eV": 4.41, "r²SCAN's_relaxation_energy_eV": 1.26, "change_in_a_larger_supercell_eV": 0.12}]}}}}, "HSE06": {"method": {"name": "HSE06 supercell at one k-point, with the atoms relaxed from where r²SCAN left them after a search in PBEsol, and corrected for its size, with r²SCAN's changes of energy in a larger supercell of 160 atoms", "program": "Our DFT code, after the semilocal runs in VASP 6.6.1, with our own scripts for the search, the relaxations and the size correction", "known_error": "As it's run here, against 33 measured levels of 4d and 5d metals on a site (21 in Si or Ge), this method was 0.12 eV off on average, or 10% of the gap (32% at worst), and mostly too high, where guessing mid-gap is 26% off. Any that it didn't find in the gap (6) count as at its edge. That passed our mark. The tests of the method as it's run here weren't blind: the calculation, and our rules for which values count, were refined after results on those cases had been seen, though nothing was fitted to them."}, "values": {"host_band_gap_eV": 6.54, "stable_charges": [3, 2, 1, 0], "transition_levels": [{"charges": "+3/+2", "above_valence_band_eV": 2.64, "below_conduction_band_eV": 3.9}, {"charges": "+2/+1", "above_valence_band_eV": 3.62, "below_conduction_band_eV": 2.92}, {"charges": "+1/0", "above_valence_band_eV": 4.64, "below_conduction_band_eV": 1.9}], "capture_of_a_carrier": {"charge_before": 1, "captures": "hole", "zero_phonon_line_eV": 3.62, "relaxation_energy_eV": 1.22, "mean_phonon_energy_meV": 80, "huang_rhys_factor": 15.3, "classical_barrier_to_nonradiative_capture_eV": 1.19, "emission_peak_if_radiative_eV": 2.4, "emission_width_at_300_K_eV": 0.77}}, "second_code": {"method": "For a random sample, VASP repeated this study in HSE06 with its own PAW files, from the same structures of r²SCAN's, which it relaxed. It shares the host's gap, the step from the supercell's k-point to the valence-band top, the permittivity and r²SCAN's changes in a larger supercell. It tried only the spins that r²SCAN had, and made no search for a lower state.", "levels_above_valence_band": {"(+3/+2)": {"dft_eV": 2.63, "VASP_eV": 2.63, "difference_as_percent_of_the_gap": 0.0}, "(+2/+1)": {"dft_eV": 3.62, "VASP_eV": 3.62, "difference_as_percent_of_the_gap": -0.1}, "(+1/0)": {"dft_eV": 4.64, "VASP_eV": 4.64, "difference_as_percent_of_the_gap": 0.0}}, "formation_energy_from_the_elements_in_mid_gap": {"dft_eV": 2.33, "VASP_eV": 2.34, "difference_as_percent": 0.1}}}, "DD-RSH-CAM": {"method": {"name": "DD-RSH-CAM supercell at one k-point, with the atoms relaxed from where r²SCAN left them after a search in PBEsol, and corrected for its size, with r²SCAN's changes of energy in a larger supercell of 160 atoms", "program": "Our DFT code, after the semilocal runs in VASP 6.6.1, with our own scripts for the search, the relaxations and the size correction", "known_error": "As it's run here, against 31 measured levels of 4d and 5d metals on a site (21 in Si or Ge), this method was 0.17 eV off on average, or 13% of the gap (32% at worst), and mostly too high, where guessing mid-gap is 25% off. Any that it didn't find in the gap (6) count as at its edge. That passed our mark. It gave no value for 2 more. The tests of the method as it's run here weren't blind: the calculation, and our rules for which values count, were refined after results on those cases had been seen, though nothing was fitted to them."}, "values": {"host_band_gap_eV": 8.53, "stable_charges": [3, 2, 1, 0], "transition_levels": [{"charges": "+3/+2", "above_valence_band_eV": 3.79, "below_conduction_band_eV": 4.73}, {"charges": "+2/+1", "above_valence_band_eV": 4.88, "below_conduction_band_eV": 3.65}, {"charges": "+1/0", "above_valence_band_eV": 5.96, "below_conduction_band_eV": 2.57}], "capture_of_a_carrier": {"charge_before": 3, "captures": "electron", "zero_phonon_line_eV": 4.73, "relaxation_energy_eV": 1.43, "mean_phonon_energy_meV": 89, "huang_rhys_factor": 16.1, "classical_barrier_to_nonradiative_capture_eV": 1.9, "emission_peak_if_radiative_eV": 3.3, "emission_width_at_300_K_eV": 0.87}}, "second_code": {"method": "For a random sample, VASP repeated this study in DD-RSH-CAM with its own PAW files, from the same structures of r²SCAN's, which it relaxed. It shares the host's gap, the step from the supercell's k-point to the valence-band top, the permittivity and r²SCAN's changes in a larger supercell. It tried only the spins that r²SCAN had, and made no search for a lower state.", "levels_above_valence_band": {"(+3/+2)": {"dft_eV": 3.79, "VASP_eV": 3.77, "difference_as_percent_of_the_gap": -0.3}, "(+2/+1)": {"dft_eV": 4.88, "VASP_eV": 4.86, "difference_as_percent_of_the_gap": -0.2}, "(+1/0)": {"dft_eV": 5.96, "VASP_eV": 5.93, "difference_as_percent_of_the_gap": -0.4}}}}}, "formation_energy_from_the_elements_in_mid_gap": {"about": "The guest comes from its element at 0 K, and any atom that it replaces returns to its own, so no compound limits their chemical potentials. The Fermi level is in the middle of HSE06's gap, and each method has its own lowest charge there. The elements have r²SCAN's structures and magnetic orders in each method, but for weak moments and moves worth under 0.05 eV, and any change that r²SCAN found in a larger supercell is added in each. Unless it's noted otherwise, the r²SCAN and rev-vdW-DF2 values are VASP's, shifted by our DFT code's difference from it on single points in r²SCAN. The HSE06 value comes from the same code and supercells as its levels, with no dispersion forces. The rev-vdW-DF2 value comes from single points in VASP on r²SCAN's structures and spins, at each charge within 0.5 eV of the lowest in r²SCAN. HSE06's and rev-vdW-DF2's formation energies haven't been checked against measurements. HSE06's value rests on elemental Nb, and a hybrid is poorly suited to a metal with partly filled d bands.", "r²SCAN": {"program": "VASP, shifted towards our DFT code", "charge": 2, "energy_eV": 2.56}, "HSE06": {"program": "our DFT code", "charge": 2, "energy_eV": 2.33, "by_charge_with_fermi_level_at_valence_band_top_eV": {"+3": -6.84, "+2": -4.21, "+1": -0.58, "0": 4.06}}, "rev-vdW-DF2": {"program": "VASP, shifted towards our DFT code", "charge": 2, "energy_eV": 2.82}, "agreement": {"on_the_sign": "they agree", "spread_eV": 0.49, "spread_as_percent_of_the_mean_size": 19}}, "explaining_quantities": {"about": "These are for the first supercell, and the charges that came out stable, except those whose energy is only an estimate. Each functional relaxes from the last one's structure, and stops once it's predicted to gain under 8 meV more (16 in r²SCAN, after its first step), so distances may be a few hundredths of an Å off its own minimum, or still the last one's. One k-point can split bonds that should be equal, by as much as 6% for a soft centre in a narrow gap, and so a splitting of that size doesn't show a real distortion. A guest's move off its site may be false too. Orbitals are Kohn–Sham ones at the supercell's one k-point, which misses the band edges, and count from that functional's own valence-band top with no correction for the cell's charge, so they aren't transition levels. The nearest atoms needn't all be bonded.", "host_band_edges_on_r²SCAN's_structure_with_the_mean_potentials_aligned": {"r²SCAN": {"valence_band_top_eV": 0.0, "conduction_band_bottom_eV": 5.66}, "HSE06": {"valence_band_top_eV": -0.84, "conduction_band_bottom_eV": 5.7}}, "host_static_permittivity_in_r²SCAN_principal_values": [9.8, 9.8, 9.8], "r²SCAN": {"moments_and_shares": "within VASP's atomic spheres", "nearest_atoms_of_the_replaced_atom_Å": {"O": [2.1, 2.1, 2.1, 2.1, 2.1, 2.1]}, "by_charge": {"+3": {"no_atom_moved_in_this_functional": true, "nearest_atoms_Å": {"O": [2.0, 2.0, 2.0, 2.0, 2.0, 2.0]}, "guest_off_its_site_Å": 0.0, "largest_move_of_a_host_atom_Å": 0.11, "the_cell's_moment_μB": 0, "highest_filled_orbital": {"eV": -0.37, "percent_on_the_guest": 0}, "lowest_empty_orbital": {"eV": 3.03, "percent_on_the_guest": 78}}, "+2": {"no_atom_moved_in_this_functional": true, "nearest_atoms_Å": {"O": [2.0, 2.0, 2.09, 2.09, 2.09, 2.09]}, "guest_off_its_site_Å": 0.0, "largest_move_of_a_host_atom_Å": 0.1, "the_cell's_moment_μB": 1, "moment_on_the_guest_μB": 0.76, "highest_filled_orbital": {"eV": 2.76, "percent_on_the_guest": 78}, "lowest_empty_orbital": {"eV": 3.58, "percent_on_the_guest": 81}}, "+1": {"nearest_atoms_Å": {"O": [2.13, 2.13, 2.13, 2.13, 2.19, 2.21]}, "guest_off_its_site_Å": 0.01, "largest_move_of_a_host_atom_Å": 0.1, "the_cell's_moment_μB": 2, "moment_on_the_guest_μB": 1.48, "highest_filled_orbital": {"eV": 3.21, "percent_on_the_guest": 81}, "lowest_empty_orbital": {"eV": 4.0, "percent_on_the_guest": 82}}, "0": {"nearest_atoms_Å": {"O": [2.23, 2.23, 2.23, 2.23, 2.23, 2.23]}, "guest_off_its_site_Å": 0.0, "largest_move_of_a_host_atom_Å": 0.13, "the_cell's_moment_μB": 3, "moment_on_the_guest_μB": 2.11, "highest_filled_orbital": {"eV": 3.86, "percent_on_the_guest": 82}, "lowest_empty_orbital": {"eV": 6.26, "percent_on_the_guest": 3}}}}, "HSE06": {"moments_and_shares": "Hirshfeld's and Voronoi's, in our DFT code", "nearest_atoms_of_the_replaced_atom_Å": {"O": [2.1, 2.1, 2.1, 2.1, 2.1, 2.1]}, "by_charge": {"+3": {"nearest_atoms_Å": {"O": [1.99, 1.99, 1.99, 1.99, 1.99, 1.99]}, "guest_off_its_site_Å": 0.0, "largest_move_of_a_host_atom_Å": 0.12, "the_cell's_moment_μB": 0, "highest_filled_orbital": {"eV": -0.39, "percent_on_the_guest": 0}, "lowest_empty_orbital": {"eV": 4.37, "percent_on_the_guest": 62}}, "+2": {"nearest_atoms_Å": {"O": [2.0, 2.0, 2.09, 2.09, 2.09, 2.09]}, "guest_off_its_site_Å": 0.0, "largest_move_of_a_host_atom_Å": 0.1, "the_cell's_moment_μB": 1, "moment_on_the_guest_μB": 0.74, "highest_filled_orbital": {"eV": 2.77, "percent_on_the_guest": 63}, "lowest_empty_orbital": {"eV": 4.95, "percent_on_the_guest": 63}}, "+1": {"nearest_atoms_Å": {"O": [2.11, 2.11, 2.11, 2.11, 2.17, 2.18]}, "guest_off_its_site_Å": 0.01, "largest_move_of_a_host_atom_Å": 0.08, "the_cell's_moment_μB": 2, "moment_on_the_guest_μB": 1.47, "highest_filled_orbital": {"eV": 3.47, "percent_on_the_guest": 65}, "lowest_empty_orbital": {"eV": 5.54, "percent_on_the_guest": 64}}, "0": {"nearest_atoms_Å": {"O": [2.21, 2.21, 2.21, 2.21, 2.21, 2.21]}, "guest_off_its_site_Å": 0.0, "largest_move_of_a_host_atom_Å": 0.11, "the_cell's_moment_μB": 3, "moment_on_the_guest_μB": 2.15, "highest_filled_orbital": {"eV": 4.2, "percent_on_the_guest": 65}, "lowest_empty_orbital": {"eV": 7.2, "percent_on_the_guest": 2}}}}, "DD-RSH-CAM": {"moments_and_shares": "Hirshfeld's and Voronoi's, in our DFT code", "nearest_atoms_of_the_replaced_atom_Å": {"O": [2.1, 2.1, 2.1, 2.1, 2.1, 2.1]}, "by_charge": {"+3": {"nearest_atoms_Å": {"O": [1.97, 1.97, 1.97, 1.97, 1.97, 1.97]}, "guest_off_its_site_Å": 0.0, "largest_move_of_a_host_atom_Å": 0.13, "the_cell's_moment_μB": 0, "highest_filled_orbital": {"eV": -0.4, "percent_on_the_guest": 0}, "lowest_empty_orbital": {"eV": 6.7, "percent_on_the_guest": 62}}, "+2": {"nearest_atoms_Å": {"O": [1.99, 1.99, 2.08, 2.08, 2.08, 2.08]}, "guest_off_its_site_Å": 0.0, "largest_move_of_a_host_atom_Å": 0.11, "the_cell's_moment_μB": 1, "moment_on_the_guest_μB": 0.76, "highest_filled_orbital": {"eV": 2.79, "percent_on_the_guest": 64}, "lowest_empty_orbital": {"eV": 7.32, "percent_on_the_guest": 63}}, "+1": {"nearest_atoms_Å": {"O": [2.11, 2.11, 2.11, 2.11, 2.17, 2.18]}, "guest_off_its_site_Å": 0.01, "largest_move_of_a_host_atom_Å": 0.07, "the_cell's_moment_μB": 2, "moment_on_the_guest_μB": 1.51, "highest_filled_orbital": {"eV": 3.59, "percent_on_the_guest": 66}, "lowest_empty_orbital": {"eV": 7.92, "percent_on_the_guest": 64}}, "0": {"nearest_atoms_Å": {"O": [2.21, 2.21, 2.21, 2.21, 2.21, 2.21]}, "guest_off_its_site_Å": 0.0, "largest_move_of_a_host_atom_Å": 0.11, "the_cell's_moment_μB": 3, "moment_on_the_guest_μB": 2.2, "highest_filled_orbital": {"eV": 4.44, "percent_on_the_guest": 67}, "lowest_empty_orbital": {"eV": 9.24, "percent_on_the_guest": 2}}}}}, "structure": {"host": {"relaxed_in": "r²SCAN", "relaxed_by": "our DFT code", "cell": {"a": 4.204}, "sites": [["Mg", "4a", 0, 0, 0], ["O", "4b", 0.5, 0.5, 0.5]], "starting_structure": "a measured one from the Crystallography Open Database"}, "defect_in_r²SCAN": {"supercell_vectors_Å": [[-6.306, 4.204, 6.306], [-6.306, -6.306, 4.204], [6.306, 4.204, 6.306]], "the_16_nearest_atoms_from_the_guest_by_charge_Å": {"+3": [["O", 0.0, 0.0, -2.0], ["O", 0.0, 2.0, 0.0], ["O", 2.0, 0.0, 0.0], ["O", 0.0, 0.0, 2.0], ["O", -2.0, 0.0, 0.0], ["O", 0.0, -2.0, 0.0], ["Mg", 0.0, -2.17, -2.17], ["Mg", 0.0, 2.17, -2.16], ["Mg", 0.0, 2.17, 2.17], ["Mg", 2.17, 0.0, -2.17], ["Mg", 0.0, -2.17, 2.17], ["Mg", 2.17, 2.17, 0.0], ["Mg", 2.17, -2.17, 0.0], ["Mg", -2.17, 0.0, -2.17], ["Mg", 2.17, 0.0, 2.17], ["Mg", -2.17, 2.17, 0.0]], "+2": [["O", -2.0, 0.0, 0.0], ["O", 2.0, 0.0, 0.0], ["O", 0.0, 0.0, -2.09], ["O", 0.0, 2.09, 0.0], ["O", 0.0, -2.09, 0.0], ["O", 0.0, 0.0, 2.09], ["Mg", 0.0, 2.15, -2.14], ["Mg", 0.0, -2.14, -2.14], ["Mg", 0.0, 2.14, 2.15], ["Mg", 0.0, -2.15, 2.15], ["Mg", -2.15, 0.0, -2.17], ["Mg", -2.15, -2.17, 0.0], ["Mg", 2.15, -2.17, 0.0], ["Mg", -2.15, 2.17, 0.0], ["Mg", 2.15, 0.0, -2.17], ["Mg", 2.15, 2.17, 0.0]], "+1": [["O", 0.01, 0.0, -2.13], ["O", 0.01, -2.13, 0.0], ["O", 0.01, 0.0, 2.13], ["O", 0.01, 2.13, 0.0], ["O", -2.19, 0.0, 0.0], ["O", 2.21, 0.0, 0.0], ["Mg", -2.13, 0.0, -2.12], ["Mg", -2.13, 0.0, 2.12], ["Mg", -2.14, 2.12, 0.0], ["Mg", -2.14, -2.12, 0.0], ["Mg", 2.16, -2.12, 0.0], ["Mg", 2.16, 0.0, -2.13], ["Mg", 2.16, 0.0, 2.13], ["Mg", 2.16, 2.13, 0.0], ["Mg", 0.01, -2.14, -2.15], ["Mg", 0.01, 2.15, -2.15]], "0": [["O", 0.0, 2.23, 0.0], ["O", 0.0, -2.23, 0.0], ["O", 0.0, 0.0, 2.23], ["O", 0.0, 0.0, -2.23], ["O", 2.23, 0.0, 0.0], ["O", -2.23, 0.0, 0.0], ["Mg", 0.0, -2.12, 2.12], ["Mg", 0.0, 2.12, -2.12], ["Mg", 0.0, 2.12, 2.12], ["Mg", 0.0, -2.12, -2.12], ["Mg", 2.12, 0.0, 2.12], ["Mg", -2.12, 0.0, 2.12], ["Mg", 2.12, 2.12, 0.0], ["Mg", 2.12, -2.12, 0.0], ["Mg", -2.12, 0.0, -2.12], ["Mg", -2.12, 2.12, 0.0]]}}}, "notes": {"on all the methods": ["Charges from +3 to −3 were calculated, in a supercell of 78 atoms whose images lie 9.9 Å apart. There, at one mean-value k-point, away from Γ, VASP relaxed 43 defect structures with PBEsol, and then, with r²SCAN, the best at each charge that the defect held. A relaxation stops, often at its first step in the second functional, once it is predicted to gain under 4 meV more in the first or 8 meV in the second (16 after its first step), and that gain is counted. One that runs out of steps may have up to 50 meV left. The size correction (after Kumagai and Oba) uses a static permittivity of 9.8. Of the structures in PBEsol, 16 began from random distortions, at charges of +3, +2, +1 and 0. Where PBEsol left other forms near the best there, the lowest few were relaxed in r²SCAN too. That stage found no clearly lower state that is counted. Afterwards the best structure was relaxed again in r²SCAN with another net moment: 2 μB at −1. Such starting structures were picked by the spins that a hybrid or a second code had found in a first pass, by close d orbitals, or by the next charge's new spin. That gave a lower state, in the first supercell by 1.03 eV at −1 (from 0 to 2 μB).", "Only the nearest neighbours are listed, so longer bonds may be left out.", "Every value leaves out spin–orbit coupling, which in r²SCAN hardly changes the host's gap.", "The host was relaxed with its symmetry kept. On a coarser k-mesh that both codes took, VASP's gap with the supercell's PAW files differs from our DFT code's in HSE06 by −0.033 eV (−0.5%), and in DD-RSH-CAM by −0.105 eV (−1.2%). The conduction-band bottom is set by our DFT code's gap, so depths below it from VASP's cells would change by as much against VASP's own.", "DD-RSH-CAM's share of exact exchange comes from the electronic permittivity in r²SCAN, and wasn't made self-consistent. Fitted to the screening in the random-phase approximation on r²SCAN's bands, its inverse range is 1.47 Å⁻¹.", "The search can still miss a lower structure. In 91 settled defects of a random sample, twelve further random starting structures at each charge that they held lowered the least energy at some Fermi level by over 0.1 eV in 11, in r²SCAN's first supercell. The median of those falls was 0.4 eV (17% of the gap), and the largest 1.9 eV. Counting unstable charges too, 27 of 424 states fell by over 0.1 eV. This record's values include no such further random structures.", "To scale any error here, 0.1 eV is 1.5% of this crystal's gap in HSE06. The tests and other runs of ours that the methods' notes cite mostly used earlier builds of the programs."], "on r²SCAN": ["Aligned by the mean electrostatic potential, HSE06's valence-band top lies 0.84 eV below r²SCAN's, and its conduction-band bottom 0.04 eV above r²SCAN's, whose gap is 5.66 eV with the supercell's settings. Unless it is said below, a deep level stays put while those edges move, so its depth changes by that edge's shift.", "With r²SCAN, VASP also relaxed the states that are stable or nearly so in a larger supercell, of 160 atoms whose images lie 12.6 Å apart, and corrected them likewise. That changed their energies by −0.21 eV at +3, −0.09 eV at +2, −0.02 eV at +1 and −0.01 eV at 0. The results include those changes, while the structures and the relaxation that follows a capture are the first cell's. Any other charge takes the change of the nearest one that was repeated. Counting from the valence-band top, the first cell alone gave (+3/+2) at 2.65 eV; (+2/+1) at 3.61 eV; (+1/0) at 4.65 eV. A still larger cell might move (+3/+2) by up to as much again, either way.", "At a charge of +3, it has 6 O at 2.00 Å, where Mg had 6 O at 2.10 Å. At a charge of +2, with one unpaired electron and 84% of the atoms' spin on one Nb, it has 6 O at 2.00 to 2.09 Å, where Mg had 6 O at 2.10 Å. At a charge of +1, with two unpaired electrons and 89% of the atoms' spin on one Nb, it has 6 O at 2.13 to 2.21 Å, where Mg had 6 O at 2.10 Å. At a charge of 0, with three unpaired electrons and 89% of the atoms' spin on one Nb, it has 6 O at 2.23 Å, where Mg had 6 O at 2.10 Å.", "Of that relaxation, 0.47 eV is the correction for the cell's size, mostly for the ions' polarisation beyond it. The motion and its forces are only those within the cell. By the forces that set off that motion, the phonons' mean energy is 79 meV, and so the Huang–Rhys factor is 17. That makes the band 0.75 eV wide at half its height in the cold, and 0.79 eV at 300 K. The two states' parabolas cross 1.1 eV up, which is the classical barrier to capture without light. Any error in HSE06's gap passes into these energies. Stiff modes rule the phonons' mean energy, so the Huang–Rhys factor is a lower bound. This isn't the light of a transition within Nb's own d or f shells, which wasn't calculated. The hole is taken from its band's edge, though by this method it first traps itself in this crystal, by 0.33 eV, which would lower the zero-phonon line by as much. In our tests of an earlier version of this method in GaN, emission peaks were 0.15 to 0.9 eV too low, or 4 to 26% of its gap.", "Where Nb has a partly filled d or f shell, its levels are less sure, since r²SCAN misplaces such a shell. At a charge of −1 a state with four unpaired electrons lay lowest in PBEsol, but had some of its charge in a band. So the one that was kept, with two unpaired electrons, may be an excited state, and that charge more stable than it seems.", "No formation energy is given at a charge of −3, where the spin that lay lowest in PBEsol had some of its charge in a band, so that the one that was kept may be an excited state.", "O₂ is taken as no richer than at 1000 K and 1 bar, and all else is at 0 K. With the Fermi level less than 2.74 eV above the valence-band top its energy is below zero, so it would form until it had pushed the Fermi level back.", "The size correction reaches 2.9 eV in the first supercell, so the energy at a charge of +3 is less sure. HSE06 often makes so wide a gap too narrow, by a few tenths of an eV or, in the widest, by over 2 eV, so levels may lie further from one edge or both than is given, and one just inside the true gap may be missed. The edges' error also passes into the formation energies of charged states, and of those with a shallow or localised carrier.", "The chemical potentials rest on energies at 0 K in r²SCAN, by our DFT code, of the elements, the host and any competing phases, each relaxed within its symmetry and searched for lower magnetic states in small cells. Those phases were picked from lists of known and predicted crystals by earlier calculations and learned potentials' estimates, so one may have been missed. Unmeasured cells that seem to be only the host with a little of the guest weren't counted."], "on HSE06": ["Our DFT code then relaxed the perfect cell and nine of the defect's structures in HSE06, on the same lattice. The perfect cell's atoms hardly moved. The valence-band top is the perfect cell's highest level, moved by HSE06's step from its k-point to the true top, and the gap of 6.5 eV is HSE06's by our DFT code.", "At each structure's end our DFT code searched for a lower electronic state, with the net spin free. The atoms were held in that search, so it can miss a state that is lower only once they have moved. For the states that count it found none more than 0.03 eV lower.", "With r²SCAN, VASP also relaxed the states that are stable or nearly so in a larger supercell, of 160 atoms whose images lie 12.6 Å apart, and corrected them likewise. That changed their energies by −0.21 eV at +3, −0.09 eV at +2, −0.02 eV at +1 and −0.01 eV at 0. HSE06 wasn't run in that cell, and its energies at those charges are given the same changes. A still larger cell might move a level by up to as much again, either way. Any other charge takes the change of the nearest one that was repeated.", "As the Fermi level rises through the gap, the defect's charge goes from +3 to +2, then +1, then 0. (+3/+2) lies 2.64 eV above the valence-band top and 3.90 eV below the conduction-band bottom. (+2/+1) lies 3.62 eV above the valence-band top and 2.92 eV below the conduction-band bottom. (+1/0) lies 4.64 eV above the valence-band top and 1.90 eV below the conduction-band bottom. No negative state was found to be stable in the gap.", "At a charge of +3, it has 6 O at 1.99 Å, where Mg had 6 O at 2.10 Å. At a charge of +2, with one unpaired electron and 73% of the atoms' spin on one Nb, it has 6 O at 2.00 to 2.09 Å, where Mg had 6 O at 2.10 Å. At a charge of +1, with two unpaired electrons and 73% of the atoms' spin on one Nb, it has 6 O at 2.11 to 2.18 Å, where Mg had 6 O at 2.10 Å. At a charge of 0, with three unpaired electrons and 71% of the atoms' spin on one Nb, it has 6 O at 2.21 Å, where Mg had 6 O at 2.10 Å.", "The defect's own relaxation in HSE06 gained 0.02 eV at +3, 0.00 eV at +2, 0.04 eV at +1, 0.03 eV at 0, 0.01 eV at −1 and 0.01 eV at −3.", "At a charge of +1 the defect can capture a hole from the valence-band top, which frees 3.62 eV. The atoms then move, by 1.3 amu^½ Å in mass-weighted distance, and give 1.22 eV to phonons, so the emission peaks at 2.40 eV. Of that relaxation, 0.49 eV is the correction for the cell's size, mostly for the ions' polarisation beyond it. The motion and its forces are only those within the cell. By the forces that set off that motion, the phonons' mean energy is 80 meV, and so the Huang–Rhys factor is 15. That makes the band 0.73 eV wide at half its height in the cold, and 0.77 eV at 300 K. The two states' parabolas cross 1.2 eV up, which is the classical barrier to capture without light. Any error in HSE06's gap passes into these energies. Stiff modes rule the phonons' mean energy, so the Huang–Rhys factor is a lower bound. This isn't the light of a transition within Nb's own d or f shells, which wasn't calculated. This hybrid's light, as it's calculated here, wasn't checked against measurement.", "Where Nb has a partly filled d or f shell, its levels are less sure, since its starting structures and spins come from semilocal functionals, and a hybrid too can misplace such a shell.", "HSE06 often makes so wide a gap too narrow, by a few tenths of an eV or, in the widest, by over 2 eV, so levels may lie further from one edge or both than is given, and one just inside the true gap may be missed."], "on DD-RSH-CAM": ["Our DFT code then relaxed the perfect cell and nine of the defect's structures in DD-RSH-CAM, on the same lattice. The perfect cell's atoms hardly moved. The valence-band top is the perfect cell's highest level, moved by DD-RSH-CAM's step from its k-point to the true top, and the gap of 8.5 eV is DD-RSH-CAM's by our DFT code. DD-RSH-CAM's share of exact exchange falls from 100% at short range to 33% at long range, which is the inverse of the crystal's electronic permittivity, and is half way between at 0.3 Å.", "At each structure's end our DFT code searched for a lower electronic state, with the net spin free. The atoms were held in that search, so it can miss a state that is lower only once they have moved. For the states that count it found none more than 0.03 eV lower.", "With r²SCAN, VASP also relaxed the states that are stable or nearly so in a larger supercell, of 160 atoms whose images lie 12.6 Å apart, and corrected them likewise. That changed their energies by −0.21 eV at +3, −0.09 eV at +2, −0.02 eV at +1 and −0.01 eV at 0. DD-RSH-CAM wasn't run in that cell, and its energies at those charges are given the same changes. A still larger cell might move a level by up to as much again, either way. Any other charge takes the change of the nearest one that was repeated.", "As the Fermi level rises through the gap, the defect's charge goes from +3 to +2, then +1, then 0. (+3/+2) lies 3.79 eV above the valence-band top and 4.73 eV below the conduction-band bottom. (+2/+1) lies 4.88 eV above the valence-band top and 3.65 eV below the conduction-band bottom. (+1/0) lies 5.96 eV above the valence-band top and 2.57 eV below the conduction-band bottom. No negative state was found to be stable in the gap (though the crossing (0/−1) lies only 0.21 eV inside the conduction band).", "That puts (+3/+2) 3.77 eV, (+2/+1) 2.86 eV and (+1/0) 1.88 eV below HSE06's conduction-band bottom.", "At a charge of +3, it has 6 O at 1.97 Å, where Mg had 6 O at 2.10 Å. At a charge of +2, with one unpaired electron and 75% of the atoms' spin on one Nb, it has 6 O at 1.99 to 2.08 Å, where Mg had 6 O at 2.10 Å. At a charge of +1, with two unpaired electrons and 75% of the atoms' spin on one Nb, it has 6 O at 2.11 to 2.18 Å, where Mg had 6 O at 2.10 Å. At a charge of 0, with three unpaired electrons and 73% of the atoms' spin on one Nb, it has 6 O at 2.21 Å, where Mg had 6 O at 2.10 Å.", "The defect's own relaxation in DD-RSH-CAM gained 0.07 eV at +3, 0.02 eV at +2, 0.05 eV at +1, 0.03 eV at 0, 0.01 eV at −1 and 0.04 eV at −3.", "At a charge of +3 the defect can capture an electron from the conduction-band bottom, which frees 4.73 eV. The atoms then move, by 1.1 amu^½ Å in mass-weighted distance, and give 1.43 eV to phonons, so the emission peaks at 3.30 eV. Of that relaxation, 0.58 eV is the correction for the cell's size, mostly for the ions' polarisation beyond it. The motion and its forces are only those within the cell. By the forces that set off that motion, the phonons' mean energy is 89 meV, and so the Huang–Rhys factor is 16. That makes the band 0.84 eV wide at half its height in the cold, and 0.87 eV at 300 K. The two states' parabolas cross 1.9 eV up, which is the classical barrier to capture without light. Any error in DD-RSH-CAM's gap passes into these energies. Stiff modes rule the phonons' mean energy, so the Huang–Rhys factor is a lower bound. This isn't the light of a transition within Nb's own d or f shells, which wasn't calculated. This hybrid's light, as it's calculated here, wasn't checked against measurement.", "Where Nb has a partly filled d or f shell, its levels are less sure, since its starting structures and spins come from semilocal functionals, and a hybrid too can misplace such a shell.", "In our tests on oxides of Zn, Cd or main-group metals, DD-RSH-CAM's gap was usually wider than the measured one, in nine of them by 0.7 eV on average. So this gap may be too wide, and levels may lie nearer one edge or both than is given."]}, "run_times": ["HSE06 single point, with a search for lower states, in our DFT code, 2 runs (78 atoms): 170 to 2,992 s each on 8 vCPUs (AMD EPYC, Intel Xeon).", "HSE06 relaxation, with a search for lower states, in our DFT code, 10 runs (78 atoms): 87 to 2,726 s each on 8 vCPUs (AMD EPYC, Intel Xeon).", "HSE06 band edges of the host in our DFT code (2 atoms): 5 s on 16 vCPUs (AMD EPYC).", "DD-RSH-CAM single point, with a search for lower states, in our DFT code, 2 runs (78 atoms): 275 to 6,436 s each on 8 vCPUs (AMD EPYC, Intel Xeon).", "DD-RSH-CAM relaxation, with a search for lower states, in our DFT code, 10 runs (78 atoms): 150 to 7,044 s each on 8 vCPUs (AMD EPYC, Intel Xeon).", "DD-RSH-CAM band edges of the host in our DFT code (2 atoms): 6 s on 16 vCPUs (AMD EPYC).", "HSE06 single point of a reference in our DFT code, 2 runs (1 to 2 atoms): 20 to 24 s each on 8 vCPUs (AMD EPYC).", "r²SCAN single point, with a search for lower states, in our DFT code, 5 runs (78 atoms): 32 to 89 s each on 8 vCPUs (AMD EPYC, Intel Xeon).", "r²SCAN single point of a reference in our DFT code, 2 runs (1 to 2 atoms): 4 to 5 s each on 8 vCPUs (AMD EPYC).", "G₀W₀ of the host in our DFT code (2 atoms): 4 s on 32 vCPUs (AMD EPYC).", "G₀W₀ of a doped supercell in our DFT code (78 atoms): 125 s on 16 vCPUs (Intel Xeon)."]}